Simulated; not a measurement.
{"material": "amorphous SiO₂/largely crystalline HfO₂ with an oxide layer of Yb", "family": "dipole layers between amorphous silica and largely crystalline hafnia", "design": {"dopant": "Yb", "codopant": null, "share": 50}, "added_cations_1e14_per_cm2": {"Yb": 7.26}, "method": "Learned potentials made this structure. NEP89 quenched the two films, and PET-MAD relaxed them, and then, with every mass set to 25 u, melted the middle of the stack at 5000 K, held it at 3200 K for 4.5 ps, cooled it to 1400 K in 9 ps and then to 100 K, and relaxed it. r²SCAN in VASP at 420 eV (PAW, Γ point, dipole correction) then relaxed it for up to 12 steps, towards 0.12 eV/Å. Atoms tagged 0 stayed where the potentials put them, and those tagged 2 moved as one body. A threshold shift is the vacuum step of a blank, which is the same stack with a layer of HfO₂, less this stack's. The learned potential is poor for open 4f shells, so it melted Lu in place of Yb, and only the DFT relaxation tells the two apart. There Yb is trivalent, with its 4f electrons held in the core, so their levels are left out of the gap. Our DFT code has no PAW file of Eu, Gd or Yb with 4f in the core, so VASP calculated these cells. The undoped ones are our DFT code's.", "check_against_measurements": "This method missed its check: for six elements, differences between mean shifts were 0.32 V off, where 0.25 was allowed and predicting no change gives 0.44. That supports a large change's direction, and not its size. The other quantities are unchecked. No measured shift was compared for Yb.", "limits": "There is no silicon channel, gate metal or fixed charge, and the layer was put at the interface by hand. The potentials have no explicit long-range electrostatics. PET-MAD's energies favour large dipoles more than r²SCAN's do, so it probably exaggerates differences between layers. The slab's free faces can set its gap. The melt's height is fixed by an assumed volume for each oxide, which the added thickness mostly repeats.", "note": "This is one small glass. Its step scatters from glass to glass by 0.6 to 1.2 V, depending on the layer, so only the mean of many is a prediction. A state's shares are of its weight inside VASP's PAW spheres, and another division would give other shares.", "zero_of_the_shifts": "The blank only adds HfO₂ to HfO₂, which should shift nothing, yet its vacuum step lies 0.26 ± 0.05 V from that of the stack with no layer, for an unknown cause. So the zero of these shifts is unsure by about that much, and those from the blank were mostly more negative than the measured ones.", "threshold_shift_of_all_cells_V": {"mean": -0.272, "standard_error": 0.088, "cells": 127, "mean_from_the_stack_with_no_layer": -0.004}, "r2SCAN": {"vacuum_step_hafnia_less_silica_eV": -0.208, "slab_gap_eV": 3.901, "highest_filled_state_shares": {"O": 0.9, "Si": 0.0, "Hf": 0.1, "Yb": 0.0}, "lowest_empty_state_shares": {"O": 0.26, "Si": 0.06, "Hf": 0.45, "Yb": 0.24}, "threshold_shift_V": -1.174, "largest_force_left_eV_per_angstrom": 0.925, "dopants": {"Yb": {"effective_coordination_number": 5.23, "oxygen_bond_angstrom": 2.194, "share_of_its_oxygens_on_Si": 0.55, "share_of_its_oxygens_on_Hf": 0.52}}, "Si_O_Si_bridges": 40, "oxygens_on_one_Si": 16, "O_O_bonds": 0}, "structure_from_the_learned_potentials": {"cell_angstrom": [10.5, 10.5, 29.0], "elements": "O O O O O O O O Si O Si O O O Si O Si O O Si O Si O O Si Si Si O O O Si O O O Si O Si O O O Si O O O O O O O O Si Si Si Si O Si O O O O Si O O Si O Si O Si O O O Si Si Hf O O Hf Hf O O O O Hf O O O O O Hf O Hf O O O O Hf O O Hf O Hf O Hf O O O O O O Hf O O O O Hf Hf Hf O Hf O O Hf O O O Hf O Hf O O O Hf Hf O O Hf O Hf O O O Hf O Hf O Yb O Yb O Yb O O O O O Yb O Yb Yb O Yb Yb O O O", "tags": "00101010110110110010100000011110010101010110100010100010111100111010101121212222121221211112112121121212221122221211212211212212212211211112121111111111111111111111", "positions_angstrom": [[5.346, 7.885, 5.467], [6.791, 5.822, 5.868], [1.314, 3.29, 12.83], [0.037, 2.566, 6.683], [6.086, 5.164, 12.348], [3.437, 4.273, 8.102], [7.846, 6.982, 11.582], [1.665, 0.792, 5.715], [3.572, 9.355, 10.856], [8.202, 9.427, 10.19], [1.586, 2.216, 6.477], [7.463, 4.774, 10.097], [0.12, 7.508, 11.447], [2.336, 8.826, 7.213], [8.025, 0.497, 9.46], [2.122, 3.283, 10.286], [7.77, 0.373, 6.316], [4.191, 5.452, 5.844], [8.759, 4.811, 12.571], [1.474, 7.513, 7.69], [6.772, 1.197, 10.194], [8.383, 5.905, 6.137], [7.542, 0.557, 7.911], [5.347, 9.317, 7.664], [9.937, 8.491, 5.927], [5.214, 8.133, 8.778], [2.143, 9.734, 5.852], [9.542, 7.277, 15.287], [6.555, 3.656, 17.312], [3.815, 8.554, 9.471], [2.796, 6.79, 15.346], [5.153, 6.782, 7.863], [8.458, 3.424, 8.002], [9.362, 0.326, 19.315], [2.932, 2.97, 8.917], [4.456, 0.201, 10.96], [5.375, 6.476, 6.266], [0.044, 1.466, 14.182], [8.534, 5.994, 7.762], [1.992, 9.652, 11.135], [9.028, 3.075, 6.504], [0.118, 4.047, 15.045], [9.943, 5.289, 9.707], [8.937, 9.77, 6.017], [1.557, 5.513, 11.405], [9.098, 7.178, 5.39], [3.725, 9.862, 5.411], [1.899, 6.135, 6.91], [9.544, 0.912, 9.692], [8.52, 4.809, 8.873], [7.245, 8.426, 11.092], [2.922, 4.879, 6.671], [5.168, 9.394, 6.035], [10.449, 7.977, 7.382], [0.923, 2.787, 14.343], [0.84, 8.941, 5.148], [6.267, 7.906, 9.913], [3.506, 5.455, 15.949], [3.724, 7.701, 14.415], [2.207, 4.05, 11.731], [6.382, 10.398, 5.602], [2.355, 1.893, 7.863], [0.523, 6.317, 10.391], [4.356, 2.316, 9.461], [10.18, 10.399, 14.051], [8.192, 1.866, 5.808], [5.246, 1.566, 10.59], [2.261, 3.598, 5.879], [1.414, 7.104, 9.257], [8.988, 4.465, 5.653], [5.186, 3.806, 12.819], [7.608, 5.36, 11.638], [3.847, 2.441, 23.427], [9.322, 10.004, 15.399], [2.558, 4.194, 23.797], [9.155, 0.584, 17.323], [1.182, 4.193, 22.327], [0.06, 9.443, 22.03], [7.839, 5.936, 21.836], [7.834, 9.438, 21.836], [9.033, 4.686, 19.324], [3.844, 9.441, 23.427], [5.511, 3.452, 14.358], [5.313, 5.942, 22.029], [4.998, 7.691, 23.848], [6.6, 4.144, 20.254], [2.586, 9.441, 21.844], [7.432, 5.93, 19.604], [2.179, 2.529, 15.325], [2.903, 0.976, 16.747], [4.391, 0.735, 15.477], [7.804, 7.69, 23.788], [2.073, 2.54, 17.859], [9.629, 8.726, 17.703], [1.181, 7.694, 22.329], [1.226, 7.709, 20.125], [2.553, 0.691, 23.798], [0.404, 8.609, 16.193], [3.942, 3.616, 19.846], [3.85, 5.941, 23.425], [5.364, 5.839, 18.863], [6.433, 4.192, 22.322], [5.958, 0.832, 19.974], [10.244, 7.694, 23.852], [5.0, 4.192, 23.849], [2.556, 7.694, 23.8], [7.662, 6.206, 17.561], [1.049, 4.159, 20.257], [9.092, 9.441, 23.42], [2.589, 5.945, 21.843], [0.062, 2.443, 22.031], [5.308, 9.443, 22.032], [4.584, 2.077, 17.6], [9.094, 2.442, 23.42], [5.666, 2.658, 19.241], [2.364, 9.306, 19.732], [4.996, 0.692, 23.851], [2.182, 2.62, 19.787], [7.802, 0.694, 23.785], [10.242, 0.692, 23.849], [5.781, 2.094, 15.947], [1.163, 10.4, 16.909], [7.805, 4.194, 23.797], [9.182, 7.184, 19.816], [6.425, 0.693, 22.319], [7.836, 2.45, 21.836], [8.559, 9.099, 19.687], [0.065, 5.944, 22.036], [10.247, 4.19, 23.85], [1.662, 0.674, 20.191], [1.179, 0.693, 22.327], [9.094, 5.94, 23.422], [9.579, 10.116, 12.617], [5.508, 7.977, 17.188], [6.428, 7.693, 22.318], [9.795, 2.38, 17.276], [5.419, 9.083, 18.746], [0.996, 9.382, 14.226], [3.604, 10.093, 18.313], [2.588, 2.439, 21.845], [0.224, 5.878, 19.335], [5.31, 2.443, 22.031], [3.727, 5.897, 19.876], [7.337, 9.526, 18.148], [10.372, 9.799, 10.795], [6.573, 6.809, 15.025], [10.04, 5.788, 13.939], [1.598, 6.39, 14.24], [7.757, 8.018, 16.408], [5.451, 2.524, 11.883], [7.388, 1.142, 16.45], [3.937, 7.993, 19.849], [2.336, 5.597, 18.606], [6.57, 8.995, 12.399], [5.538, 7.413, 13.323], [2.074, 7.597, 16.542], [1.774, 4.325, 16.752], [5.618, 5.798, 16.71], [6.661, 7.906, 20.128], [1.984, 8.041, 12.836], [8.806, 4.178, 17.297], [3.668, 4.306, 12.401], [0.084, 5.446, 17.412], [3.912, 8.25, 11.99]]}, "structure_after_r2SCAN": {"cell_angstrom": [10.5, 10.5, 29.0], "elements": "O O O O O O O O Si O Si O O O Si O Si O O Si O Si O O Si Si Si O O O Si O O O Si O Si O O O Si O O O O O O O O Si Si Si Si O Si O O O O Si O O Si O Si O Si O O O Si Si Hf O O Hf Hf O O O O Hf O O O O O Hf O Hf O O O O Hf O O Hf O Hf O Hf O O O O O O Hf O O O O Hf Hf Hf O Hf O O Hf O O O Hf O Hf O O O Hf Hf O O Hf O Hf O O O Hf O Hf O Yb O Yb O Yb O O O O O Yb O Yb Yb O Yb Yb O O O", "tags": "00101010110110110010100000011110010101010110100010100010111100111010101121212222121221211112112121121212221122221211212211212212212211211112121111111111111111111111", "positions_angstrom": [[5.346, 7.885, 5.467], [6.791, 5.822, 5.868], [1.067, 3.252, 12.629], [0.037, 2.566, 6.683], [5.845, 5.065, 12.204], [3.437, 4.273, 8.102], [7.743, 6.886, 11.642], [1.665, 0.792, 5.715], [3.409, 9.341, 10.805], [8.011, 9.356, 10.156], [1.586, 2.216, 6.477], [7.354, 4.812, 9.986], [-0.041, 7.434, 11.341], [2.336, 8.826, 7.213], [7.912, 0.446, 9.484], [2.007, 3.275, 10.193], [7.77, 0.373, 6.316], [4.191, 5.452, 5.844], [8.46, 4.56, 12.467], [1.474, 7.513, 7.69], [6.652, 1.135, 10.205], [8.383, 5.905, 6.137], [7.542, 0.557, 7.911], [5.347, 9.317, 7.664], [9.937, 8.491, 5.927], [5.214, 8.133, 8.778], [2.143, 9.734, 5.852], [8.968, 7.325, 15.068], [5.862, 3.499, 17.162], [3.789, 8.579, 9.426], [2.214, 6.582, 15.249], [5.153, 6.782, 7.863], [8.458, 3.424, 8.002], [8.452, 0.26, 18.959], [2.932, 2.97, 8.917], [4.306, 0.173, 10.992], [5.375, 6.476, 6.266], [-0.394, 1.405, 13.628], [8.534, 5.994, 7.762], [1.824, 9.642, 11.021], [9.028, 3.075, 6.504], [-0.322, 3.892, 14.746], [9.934, 5.209, 9.685], [8.937, 9.77, 6.017], [1.55, 5.521, 11.323], [9.098, 7.178, 5.39], [3.725, 9.862, 5.411], [1.899, 6.135, 6.91], [9.428, 0.853, 9.721], [8.52, 4.809, 8.873], [7.136, 8.35, 11.153], [2.922, 4.879, 6.671], [5.168, 9.394, 6.035], [10.449, 7.977, 7.382], [0.509, 2.661, 14.038], [0.84, 8.941, 5.148], [6.172, 7.776, 9.97], [2.718, 5.158, 15.841], [3.277, 7.264, 14.216], [2.052, 4.009, 11.647], [6.382, 10.398, 5.602], [2.355, 1.893, 7.863], [0.482, 6.275, 10.34], [4.318, 2.333, 9.531], [9.878, 10.317, 13.809], [8.192, 1.866, 5.808], [5.147, 1.507, 10.65], [2.261, 3.598, 5.879], [1.383, 7.104, 9.244], [8.988, 4.465, 5.653], [4.987, 3.734, 12.815], [7.388, 5.273, 11.562], [2.977, 2.296, 23.093], [9.025, 10.088, 15.17], [1.688, 4.049, 23.463], [9.042, 0.626, 17.118], [0.311, 4.048, 21.993], [-0.811, 9.298, 21.696], [6.969, 5.791, 21.502], [6.964, 9.293, 21.502], [8.239, 4.55, 19.142], [2.974, 9.296, 23.093], [5.17, 3.497, 14.415], [4.442, 5.797, 21.695], [4.128, 7.546, 23.514], [5.739, 4.057, 19.95], [1.715, 9.296, 21.51], [6.605, 5.79, 19.313], [1.616, 2.235, 15.141], [2.492, 0.769, 16.539], [4.019, 0.609, 15.262], [6.933, 7.544, 23.454], [1.782, 2.3, 17.63], [8.882, 8.726, 17.406], [0.311, 7.549, 21.995], [0.318, 7.627, 19.794], [1.683, 0.546, 23.464], [-0.197, 8.518, 16.01], [3.108, 3.439, 19.603], [2.979, 5.796, 23.091], [4.533, 5.805, 18.473], [5.562, 4.047, 21.988], [5.359, 0.715, 19.911], [9.374, 7.548, 23.518], [4.13, 4.046, 23.515], [1.685, 7.549, 23.466], [6.922, 5.948, 17.278], [0.18, 3.992, 19.928], [8.222, 9.296, 23.086], [1.719, 5.8, 21.509], [-0.808, 2.298, 21.697], [4.438, 9.298, 21.698], [4.161, 1.68, 17.455], [8.224, 2.297, 23.086], [4.879, 2.422, 19.179], [1.539, 9.144, 19.378], [4.125, 0.547, 23.517], [1.301, 2.452, 19.507], [6.932, 0.549, 23.45], [9.372, 0.547, 23.514], [5.418, 1.908, 15.867], [0.567, 10.268, 16.977], [6.935, 4.049, 23.463], [8.288, 7.11, 19.427], [5.555, 0.548, 21.985], [6.966, 2.305, 21.502], [7.611, 9.026, 19.339], [-0.806, 5.799, 21.702], [9.376, 4.045, 23.516], [0.816, 0.509, 19.856], [0.309, 0.548, 21.993], [8.224, 5.795, 23.088], [9.35, 9.75, 12.418], [4.674, 7.545, 16.532], [5.558, 7.548, 21.984], [9.714, 2.467, 17.257], [4.475, 8.331, 18.254], [0.729, 9.395, 14.181], [2.985, 9.775, 18.02], [1.717, 2.294, 21.511], [-0.611, 5.786, 19.067], [4.439, 2.298, 21.697], [2.928, 5.583, 19.592], [6.323, 9.106, 17.841], [10.245, 9.642, 10.621], [6.198, 6.382, 14.735], [9.512, 5.736, 13.85], [0.986, 6.393, 14.116], [7.112, 7.74, 16.189], [5.365, 2.402, 11.989], [7.24, 1.291, 16.343], [2.967, 7.679, 19.57], [1.466, 5.412, 18.374], [6.345, 8.862, 12.421], [5.184, 7.232, 13.161], [1.537, 7.562, 16.359], [0.932, 4.006, 16.618], [4.977, 5.389, 16.288], [5.771, 7.657, 19.864], [1.692, 8.007, 12.797], [8.071, 3.891, 17.204], [3.488, 4.178, 12.36], [-0.773, 5.315, 17.138], [3.643, 8.216, 11.938]]}, "run_times": ["melt and quench of 2 cells with the learned potential PET-MAD, 64 runs (164 atoms): 2,050 to 5,884 s each on 4 vCPUs (AMD EPYC, Intel Xeon).", "r²SCAN relaxation in VASP, 128 runs (164 atoms): 921 to 14,231 s each on 16 vCPUs (AMD EPYC, Intel Xeon).", "HSE06 single point in VASP, 4 runs (164 atoms): 1,206 to 1,840 s each on 16 vCPUs (AMD EPYC)."]}